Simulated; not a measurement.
{"property": "hyperfine couplings of a paramagnetic defect, as ESR and ENDOR would see them", "host": "α-quartz SiO₂", "formula": "SiO2", "defect": "Ag on a site of Si", "symbol": "Ag_Si", "charge": 0, "spin_S": "1/2", "method": "Every coupling is calculated by DFT, and not measured, in the plane-wave PAW program VASP 6.6.1 (a patched build), with the tensors as in Szász, Hornos, Marsman and Gali (Phys. Rev. B 88, 075202). Each is under its method's name: the screened hybrid HSE06; DD-PBE0, an unscreened hybrid with a share of 1/ε∞ = 0.417 of exact exchange (with ε∞ from r²SCAN in our DFT code); the meta-GGA r²SCAN; or the GGA PBEsol. With less exact exchange a trapped carrier tends to spread further. The cell has 144 sites, on r²SCAN's lattice from our DFT code, with the Γ point alone, a cutoff of 400 eV and the PAW files Ag_sv_GW, O and Si_GW. The starting structure and the spin came from an earlier search over sites, shapes and spins, in r²SCAN and HSE06 in our DFT code. HSE06 relaxed it at that spin, aiming at forces under 0.05 eV/Å. Each method was then made self-consistent at that one structure and spin, from HSE06's orbitals. The contact term includes VASP's perturbative term for the core's polarisation at Ag and O, which VASP finds with a GGA's potential in every method. It leaves out the frozen core's polarisation at Si. The calculation is scalar-relativistic, with no spin–orbit coupling, and so has no g shift and no orbital term. It has no vibrations either. Nuclear spins, moments and abundances are from EasySpin's table, after Stone (IAEA INDC(NDS)-0658 and 0650).", "lab_check": "For transition-metal guests' own nuclei, the method missed its check against 28 measured couplings: HSE06's median error in a coupling's size was 39%, with 8 within 30%. DD-PBE0's was 39%, r²SCAN's 51% and PBEsol's 48%. Even the 16 d³ and d⁵ ions of V to Fe, which have little orbital moment, were all too small in size in HSE06, by 30 to 57%. The 5 d⁷ and d⁸ ions of Co, Ni and Cu, whose orbital term is left out, were all too large, by 15 to 216%. For nuclei other than transition-metal guests' own, the method passed its check against 73 measured couplings of 45 centres: HSE06's median error in a coupling's size was 7%, with 65 within 30%. DD-PBE0's was 7%, r²SCAN's 10% and PBEsol's 19%. HSE06's median error in 16 measured quadrupole couplings' sizes was 8%, and 58 of 71 centres had the point group of their source's model. Signs weren't checked, and many of the measured values were read from abstracts or from others' tables. Another 8 measured centres have no finished calculation.", "known_error": "In tests in HSE06 on a few centres, the largest coupling of the atom with the most spin changed by up to 7% in a cell twice as large (5 centres, in SiC, AlN, Si₃N₄ and HfO₂), by up to 3% with a higher cutoff and finer grids (9 centres), and by under 1% when relaxed further (10). In the first two of those tests, weaker couplings changed by up to 11% and 6%. All of those were at the Γ point. For five more centres in smaller cells of InGaZnO₄, In₂O₃ and ZnO, three of them at a mean-value point, the higher cutoff and finer grids changed none by over 4%. In narrower gaps the spin reaches further, and the errors are larger: for Se⁺ in Si, in PBEsol, 512 sites on a mesh changed the nearest Si's coupling by about 20%, and a weaker one by over a factor of two. Each PAW file was tested on a few small radicals or free ions, against all-electron X2C in PySCF in the same functional, with the coupling's operator by our own code. Each isotope below has VASP's error in a for the worst test with s-like spin, and for the worst with pure p or d spin, whose a comes from polarisation alone, where there was such a test. Those errors are percentages of the all-electron HSE06 value, and a positive one lies on the side away from zero. With p or d spin, much of r²SCAN's and PBEsol's difference from HSE06 in a is this error in the core's treatment, so b and the atoms' spins compare the functionals more fairly. The field gradients weren't tested in that way. Quadrupole couplings of B, Zn, Ga, Ge and In may be somewhat off. Searching 47 defects again, with three times the random moves, found a state that was over 0.1 eV lower at 5 of their 154 stable charges (3%), all in oxides.", "definitions": "Couplings are for H = S·A·I, with the state's whole spin S, and include the sign of the isotope's magnetic moment. The isotropic part a is the contact term. The axial part b is half of the dipolar principal value of largest size, so an axial tensor has a + 2b along its axis and a − b across it. At g = 2, 28.0 MHz splits a line by 1 mT. Vzz is the electric field gradient's principal value of largest size, and η is |Vxx − Vyy|/|Vzz|. In the methods other than HSE06, b and Vzz are from the principal values whose axes lie nearest to HSE06's. An atom's spin is the net spin, in electrons, of all the space that is nearer to it than to any other atom, so a vacancy's is shared among its neighbours. The parts by angular momentum are those within its PAW sphere, which misses much of a diffuse orbital and can take in some of a neighbour's. Places are in Å from the defect's middle. They and the axes are in the Cartesian frame of the primitive cell below. A small v is a vacancy.", "notes": ["Another state, with S = 3/2, was relaxed too, and in HSE06 lies 0.31 eV above this one.", "DD-PBE0 gathers the spin more tightly, and has a force of 0.6 eV/Å at this structure. In a host that screens so weakly HSE06 can still spread a hole too far.", "Spin lies in the d shell of Ag. Except in high-spin d⁵ and octahedral d³, the missing orbital term can change its couplings by up to a factor of three, or even their sign."], "structure_in_HSE06": {"in_words": "One Ag lies 0.50 Å from a 4-fold site of Si, with 4 O at 1.89 to 2.05 Å.", "atoms_as_element_x_y_z_spin": ["Ag 0.00 0.00 0.00 0.10", "O 1.73 0.65 -0.42 -0.04", "O -1.43 -1.17 0.41 -0.04", "O -1.12 0.97 -1.42 0.47", "O -0.28 1.46 1.41 0.47"]}, "spin_on_all_atoms_by_element": {"HSE06": {"Ag": 0.1, "O": 0.89, "Si": 0.01}, "DD-PBE0": {"Ag": -0.07, "O": 1.07, "Si": 0.0}, "r²SCAN": {"Ag": 0.2, "O": 0.8, "Si": 0.01}, "PBEsol": {"Ag": 0.23, "O": 0.76, "Si": 0.01}}, "isotopes": {"¹⁰⁷Ag": {"I": "1/2", "γ/2π_MHz/T": -1.731, "natural_abundance_percent": 51.839, "tests_on_radicals": {"with pure d spin": {"all_electron_a_in_HSE06_MHz": 108, "VASP's_error_percent": {"HSE06": 2}}, "with s-like spin": {"all_electron_a_in_HSE06_MHz": -1759, "VASP's_error_percent": {"HSE06": 1, "r²SCAN": 1, "PBEsol": 0}}, "VASP's_error_in_b_in_HSE06_percent": 1}}, "¹⁷O": {"I": "5/2", "γ/2π_MHz/T": -5.774, "Q_barn": -0.0256, "natural_abundance_percent": 0.038, "tests_on_radicals": {"with s-like spin": {"all_electron_a_in_HSE06_MHz": -275, "VASP's_error_percent": {"HSE06": 3, "r²SCAN": 15, "PBEsol": 6}}, "with pure p spin": {"all_electron_a_in_HSE06_MHz": -58.8, "VASP's_error_percent": {"HSE06": 5, "r²SCAN": 69, "PBEsol": 19}}, "VASP's_error_in_b_in_HSE06_percent": 2}}, "²⁹Si": {"I": "1/2", "γ/2π_MHz/T": -8.465, "natural_abundance_percent": 4.6832, "tests_on_radicals": {"with s-like spin": {"all_electron_a_in_HSE06_MHz": -416, "VASP's_error_percent": {"HSE06": 1, "r²SCAN": -5, "PBEsol": 2}}, "with pure p spin": {"all_electron_a_in_HSE06_MHz": -145, "VASP's_error_percent": {"HSE06": 3, "r²SCAN": -15, "PBEsol": 8}}, "VASP's_error_in_b_in_HSE06_percent": -1}}}, "about_the_shells": "No symmetry was imposed on the runs. The approximate point group has those of the crystal's operations that keep the nearby atoms within 0.07 Å (0.2 Å in a flexible network, if its bonds match), and the main spins and their couplings within 15%, in HSE06 or on a mesh if one was run. Spins and tensors are averaged over it, since the supercell and its k-point often have less symmetry than the defect. Where they split like nuclei by more than that, the group found is too low. A shell is the nuclei of one element that lie about as far from the defect's middle and whose principal values match within about 5% of the largest, by symmetry or by chance. Its values are their mean, and its place, neighbours and axis are those of one of them. Only the defect's own atoms, those with the most spin and the most strongly coupled are given, and none that lies nearly as close to the defect's image in the next cell. The values are for one frozen structure, whose spin can be gathered on fewer atoms than ESR finds. A real centre that hops or tunnels between like distortions shows their average, and one on another of the host's sites may differ.", "approximate_point_group": "C2", "shells": [{"nucleus": "¹⁰⁷Ag", "count": 1, "role": "the defect's own", "place_Å": "0.00 0.00 0.00", "from_the_nearest_atom_with_the_most_spin_Å": 2.05, "neighbours": "4 O at 1.89 to 2.05 Å", "spin_on_each_atom": {"HSE06": 0.1, "DD-PBE0": -0.073, "r²SCAN": 0.199, "PBEsol": 0.227}, "spin_in_its_sphere_in_HSE06": {"s": -0.024, "p": 0.01, "d": 0.116, "f": 0.002}, "isotropic_a_MHz": {"HSE06": 259, "DD-PBE0": 365, "r²SCAN": 165, "PBEsol": 81.3}, "core's_part_of_a_in_HSE06_MHz": 6.95, "axial_b_MHz": {"HSE06": 24.8, "DD-PBE0": 33.7, "r²SCAN": 20.1, "PBEsol": 17.2}, "principal_values_in_HSE06_MHz": [308, 238, 230], "axis_of_b_in_HSE06": "0.78 0.45 -0.42"}, {"nucleus": "¹⁷O", "count": 2, "role": "the one with the most spin in HSE06", "place_Å": "-1.12 0.97 -1.42", "neighbours": "1 Si at 1.65 Å and 1 Ag at 2.05 Å", "spin_on_each_atom": {"HSE06": 0.466, "DD-PBE0": 0.572, "r²SCAN": 0.385, "PBEsol": 0.317}, "spin_in_its_sphere_in_HSE06": {"s": 0.005, "p": 0.392}, "isotropic_a_MHz": {"HSE06": -8.55, "DD-PBE0": -5.58, "r²SCAN": -41.5, "PBEsol": -13.1}, "core's_part_of_a_in_HSE06_MHz": 63.2, "axial_b_MHz": {"HSE06": -76.8, "DD-PBE0": -93.1, "r²SCAN": -64.9, "PBEsol": -51.7}, "principal_values_in_HSE06_MHz": [-162, 72.4, 64.0], "axis_of_b_in_HSE06": "0.08 -0.52 0.85", "quadrupole_coupling_eQVzz/h_MHz": {"HSE06": -11.6, "DD-PBE0": -13.0, "r²SCAN": -10.1, "PBEsol": -8.92}, "η_in_HSE06": 0.57}, {"nucleus": "¹⁷O", "count": 2, "place_Å": "-1.43 -1.17 0.42", "from_the_nearest_atom_with_the_most_spin_Å": 2.83, "neighbours": "1 Si at 1.61 Å and 1 Ag at 1.89 Å", "spin_on_each_atom": {"HSE06": -0.044, "DD-PBE0": -0.056, "r²SCAN": -0.023, "PBEsol": 0.008}, "spin_in_its_sphere_in_HSE06": {"s": 0.001, "p": -0.034}, "isotropic_a_MHz": {"HSE06": -13.0, "DD-PBE0": -9.58, "r²SCAN": -10.5, "PBEsol": -10.0}, "core's_part_of_a_in_HSE06_MHz": -5.74, "axial_b_MHz": {"HSE06": 9.98, "DD-PBE0": 11.6, "r²SCAN": 7.2, "PBEsol": 4.25}, "principal_values_in_HSE06_MHz": [-26.6, -19.3, 6.99], "axis_of_b_in_HSE06": "0.46 0.84 0.29", "quadrupole_coupling_eQVzz/h_MHz": {"HSE06": -8.0, "DD-PBE0": -7.63, "r²SCAN": -7.76, "PBEsol": -7.42}, "η_in_HSE06": 0.59}, {"nucleus": "²⁹Si", "count": 2, "place_Å": "-2.68 0.69 -1.85", "from_the_nearest_atom_with_the_most_spin_Å": 1.65, "neighbours": "4 O at 1.61 to 1.65 Å", "spin_on_each_atom": {"HSE06": 0.001, "DD-PBE0": 0.0, "r²SCAN": 0.0, "PBEsol": 0.002}, "spin_in_its_sphere_in_HSE06": {"s": -0.002, "p": -0.003, "d": 0.003}, "isotropic_a_MHz": {"HSE06": 19.8, "DD-PBE0": 25.8, "r²SCAN": 18.3, "PBEsol": 14.2}, "axial_b_MHz": {"HSE06": -1.62, "DD-PBE0": -1.66, "r²SCAN": -1.46, "PBEsol": -1.29}, "principal_values_in_HSE06_MHz": [21.7, 21.2, 16.6], "axis_of_b_in_HSE06": "0.85 0.46 -0.25"}, {"nucleus": "¹⁷O", "count": 2, "place_Å": "-0.21 3.76 2.54", "from_the_nearest_atom_with_the_most_spin_Å": 2.57, "neighbours": "2 Si at 1.61 Å", "spin_on_each_atom": {"HSE06": 0.019, "DD-PBE0": 0.018, "r²SCAN": 0.021, "PBEsol": 0.021}, "spin_in_its_sphere_in_HSE06": {"s": 0.001, "p": 0.017}, "isotropic_a_MHz": {"HSE06": -9.79, "DD-PBE0": -11.9, "r²SCAN": -8.86, "PBEsol": -5.1}, "core's_part_of_a_in_HSE06_MHz": 2.64, "axial_b_MHz": {"HSE06": -3.55, "DD-PBE0": -3.49, "r²SCAN": -3.71, "PBEsol": -3.53}, "principal_values_in_HSE06_MHz": [-16.9, -6.31, -6.16], "axis_of_b_in_HSE06": "0.42 0.91 0.03", "quadrupole_coupling_eQVzz/h_MHz": {"HSE06": -5.45, "DD-PBE0": -5.6, "r²SCAN": -5.12, "PBEsol": -5.05}, "η_in_HSE06": 0.19}, {"nucleus": "²⁹Si", "count": 2, "place_Å": "-1.98 -1.68 1.84", "from_the_nearest_atom_with_the_most_spin_Å": 3.6, "neighbours": "4 O at 1.60 to 1.62 Å", "spin_on_each_atom": {"HSE06": 0.001, "DD-PBE0": 0.001, "r²SCAN": 0.002, "PBEsol": 0.002}, "spin_in_its_sphere_in_HSE06": {"s": 0.001, "p": 0.002}, "isotropic_a_MHz": {"HSE06": -7.25, "DD-PBE0": -6.71, "r²SCAN": -6.91, "PBEsol": -5.18}, "axial_b_MHz": {"HSE06": -0.51, "DD-PBE0": -0.45, "r²SCAN": -0.56, "PBEsol": -0.61}, "principal_values_in_HSE06_MHz": [-8.27, -6.86, -6.63], "axis_of_b_in_HSE06": "-0.43 -0.59 0.68"}, {"nucleus": "²⁹Si", "count": 2, "place_Å": "-4.12 2.71 -3.66", "from_the_nearest_atom_with_the_most_spin_Å": 4.13, "neighbours": "4 O at 1.61 to 1.62 Å", "spin_on_each_atom": {"HSE06": 0.001, "DD-PBE0": 0.001, "r²SCAN": 0.001, "PBEsol": 0.001}, "spin_in_its_sphere_in_HSE06": {"p": 0.001}, "isotropic_a_MHz": {"HSE06": -1.34, "DD-PBE0": -1.72, "r²SCAN": -0.69, "PBEsol": -0.13}, "axial_b_MHz": {"HSE06": -0.4, "DD-PBE0": -0.45, "r²SCAN": -0.34, "PBEsol": -0.28}, "principal_values_in_HSE06_MHz": [-2.15, -0.94, -0.92], "axis_of_b_in_HSE06": "0.47 -0.44 0.77"}], "agreement_between_methods": {"about": "Each is against HSE06. The overlap is 1 − Σ|s − s′|/Σ(|s| + |s′|) over all atoms, and is 1 where their spins are the same. The counts and the mean are over the shells above that have a principal value of 5 MHz or more in HSE06, and the mean is of the changes' sizes, in the principal value whose axis lies nearest to that of HSE06's largest.", "DD-PBE0": {"overlap_of_the_atoms'_spins": 0.83, "shells_with_the_same_sign_of_a": "6 of 6", "same_strongest_shell": true, "mean_change_in_the_largest_principal_value_percent": 19}, "r²SCAN": {"overlap_of_the_atoms'_spins": 0.86, "shells_with_the_same_sign_of_a": "6 of 6", "same_strongest_shell": true, "mean_change_in_the_largest_principal_value_percent": 12}, "PBEsol": {"overlap_of_the_atoms'_spins": 0.73, "shells_with_the_same_sign_of_a": "6 of 6", "same_strongest_shell": false, "mean_change_in_the_largest_principal_value_percent": 33}}, "host_crystal": {"space_group": "P3_221", "primitive_cell_Å": ["4.9192 0.0000 0.0000", "-2.4596 4.2602 0.0000", "0.0000 0.0000 5.4160"], "supercell_matrix": [[-2, 1, 0], [-2, -3, 0], [2, 1, 2]], "nearest_image_Å": 13}, "run_times": ["a rough start in PBEsol or PBEsol+U, an HSE06 relaxation, and the couplings in HSE06 and then in the three other methods, in VASP (144 atoms): 10,856 s on 16 vCPUs (AMD EPYC).", "a rough start in PBEsol or PBEsol+U and an HSE06 relaxation of the other state, in VASP (144 atoms): 5,449 s on 16 vCPUs (AMD EPYC)."]}